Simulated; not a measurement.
{"material": "amorphous In₇₇Zn₁₃Ge₁₀ oxide", "nominal_atomic_percent": {"Ge": 4.02, "In": 30.99, "O": 59.76, "Zn": 5.23}, "how_its_cells_were_made": "The learned potential PET-MAD-S 1.6 cooled 6 melts of about 99 atoms (starting temperature 3100 to 3500 K) at 67 to 230 K/ps, with its pressure corrected to DFT's, to 45% of their starting temperature, and then to 300 K in a few ps. VASP, in r²SCAN+rVV10 without spin, then relaxed each glass's atoms and volume at 0 K. Springs kept the hot anions from pairing. So fast a quench leaves more disorder than a real glass has, and the composition may really crystallise or unmix.", "cells": 6, "density": {"method": "The volume that VASP's r²SCAN+rVV10 gave after the learned potential's quench.", "known_error": "It was 4% from the measured density (root mean square) in 45 oxide glasses and dense films.", "g_per_cm3": 6.49}, "thermal_conductivity": {"method": "Calculated by the harmonic theory of Allen and Feldman, in r²SCAN+rVV10 without spin, by our plane-wave PAW DFT code. That relaxed each cell's atoms again at its volume, to 0.003 eV/Å, and found its force constants by perturbation theory, at 500 eV and Γ. They were interpolated to 4×4×4 wavevectors, with the long-ranged forces of the Born charges. A mode's diffusivity sums its couplings to the others by the heat flux, and we gave that sum's delta function a Gaussian's standard deviation of 0.96 to 1 meV, which is four spacings of the lower half of the modes. The modes have Bose–Einstein statistics, and the structure is frozen at every temperature. Anharmonicity, the long free paths of sound waves, any electrons' heat and a film's interfaces are left out.", "known_error": "It usually reads low, and it failed its check on films. For about 55 bulk oxide glasses at room temperature, it gave a median 0.8 of the measured value, and 0.65 to 1.1 for eight in ten. About a quarter of those were measured as diffusivities, which we multiplied by our own heat capacities. For 19 oxide and nitride films the median was 0.8 too, but that range was 0.5 to 1.6, and it predicted the changes between one laboratory's films no better than assuming none. In–Zn and In–Ga–Zn oxides read 0.45 to 0.75, and no oxide of Hf or Zr could be checked. Other temperatures are nearly unchecked, and the cold values can be much lower still, as Si₃N₄'s was at 100 K.", "numerical_tests": "In tests on three to fourteen oxide cells each, other k-points, a higher cutoff or HSE06 moved the value at 300 K by under 2%. Twice the atoms moved Al₂O₃'s by 2%, and SiO₂'s by −1 ± 8%. VASP's force constants, with our own sum, agreed within 3% in two cells.", "cautions": ["Some of these results are doubtful; see the notes after them."], "at_300_k_w_per_m_k": 0.744, "its_standard_error_over_the_cells": 0.01, "by_cell_at_300_k_w_per_m_k": {"1": 0.778, "2": 0.702, "3": 0.785, "4": 0.729, "5": 0.734, "6": 0.736}, "thermal_diffusivity_at_300_k_mm2_per_s": 0.301, "by_temperature_w_per_m_k": {"100 K": 0.434, "150 K": 0.561, "200 K": 0.647, "250 K": 0.705, "300 K": 0.744, "400 K": 0.791, "500 K": 0.816, "600 K": 0.83}, "notes_on_the_results": {"cautions": ["In cell 3, the Bragg reflections are near or over our limit for a glass, so there may be some crystalline order.", "In cells 1 and 3, some interpolated modes away from Γ are imaginary, and are left out."]}}, "minimum_thermal_conductivity": {"method": "Cahill and Pohl's formula, for comparison, with the speeds of sound from Voigt's averages of VASP's r²SCAN+rVV10 elastic constants. For those a learned potential proposed how the ions follow a strain.", "known_error": "For about 75 oxides and nitrides, the value at 300 K was a median 1.0 times the measured one, and 0.7 to 1.6 for eight in ten. Such cells' Young's moduli average about a fifth under the measured ones, so the speeds are probably a tenth low.", "longitudinal_and_transverse_speeds_km_per_s": [4.79, 2.43], "at_300_k_w_per_m_k": 0.87, "at_high_temperature_w_per_m_k": 0.96}, "thermodynamics": {"method": "Our harmonic sums over the same r²SCAN+rVV10 modes of our DFT code, at constant volume.", "known_error": "They weren't checked against measurements. They leave out anharmonicity, expansion, the glass transition and the configurational entropy.", "heat_capacity_j_per_g_k": {"100 K": 0.176, "150 K": 0.252, "200 K": 0.31, "250 K": 0.352, "300 K": 0.382, "400 K": 0.419, "500 K": 0.44, "600 K": 0.452}, "vibrational_entropy_at_300_k_j_per_k_and_mole_of_atoms": 22.3, "zero_point_energy_mev_per_atom": 61.6}, "vibrations": {"method": "Our sums over the same harmonic r²SCAN+rVV10 modes and Allen–Feldman diffusivities of our DFT code, with the cells pooled. A participation ratio is 1 where all atoms share a mode's energy equally.", "known_error": "They weren't checked against measurements. In four cells of various glasses, VASP's wavenumbers agreed within about 5 cm⁻¹ (root mean square). So small a cell describes the lowest band poorly, and overstates a localised mode's participation ratio.", "columns": ["per cent of the modes", "their mean diffusivity in mm²/s", "per cent of the conductivity at 300 K", "their mean participation ratio at Γ", "per cent of the infrared intensity at Γ, by the Born charges of every cell"], "by_wavenumber_per_cm": {"0 to 50": [2.2, 0.816, 7.5, 0.18, 0.3], "50 to 100": [10.0, 0.443, 18.6, 0.29, 1.4], "100 to 150": [12.2, 0.397, 20.0, 0.32, 2.4], "150 to 200": [10.0, 0.354, 14.1, 0.37, 4.4], "200 to 250": [8.8, 0.25, 8.5, 0.37, 5.8], "250 to 300": [7.0, 0.182, 4.7, 0.32, 9.0], "300 to 350": [6.7, 0.2, 4.6, 0.27, 10.4], "350 to 400": [6.1, 0.224, 4.4, 0.27, 12.7], "400 to 450": [6.8, 0.252, 5.2, 0.27, 16.6], "450 to 500": [6.6, 0.25, 4.6, 0.26, 10.8], "500 to 550": [6.0, 0.23, 3.6, 0.23, 7.6], "550 to 600": [5.6, 0.183, 2.4, 0.19, 5.4], "600 to 650": [4.7, 0.126, 1.2, 0.12, 4.0], "650 to 700": [2.8, 0.091, 0.5, 0.08, 2.9], "700 to 750": [2.0, 0.058, 0.2, 0.05, 2.8], "750 to 800": [1.5, 0.031, 0.1, 0.03, 2.1], "800 to 850": [0.7, 0.016, 0.0, 0.02, 1.1], "850 to 900": [0.2, 0.005, 0.0, 0.02, 0.2], "900 to 950": [0.1, 0.007, 0.0, 0.01, 0.1]}}, "dielectric_response": {"method": "Perturbation theory in r²SCAN+rVV10 by our DFT code, on a shifted 2×2×2 mesh, with the ions' part from the harmonic modes at Γ. One soft mode can dominate that part in a cell, so these are medians over every cell.", "known_error": "These weren't themselves checked against measurements. In 356 oxide cells both constants were a median 2% above those of a method in VASP, whose static constant erred by about 25% against measured oxides. That one was 1.6 to 1.8 times too high for five of nine films with much La or Zr, and only 0.4 to 0.6 of the four highest measured constants, those of Nb₂O₅, SrTa₂O₆, LaLuO₃ and a bismuth borate.", "electronic_dielectric_constant": 4.34, "static_dielectric_constant": 15.6, "mean_born_charges_e": {"Ge": 3.52, "In": 3.24, "O": -2.11, "Zn": 2.16}}, "notes_on_the_results": {"remarks": ["1 of the 6 melts showed Bragg peaks at first, and ended amorphous only when cooled again, faster."]}, "run_times": ["r²SCAN+rVV10 relaxation, perturbation theory with a field and Allen–Feldman sums in our DFT code, 6 runs (97 to 104 atoms): 552 to 786 s each on 16 vCPUs (AMD EPYC)."]}